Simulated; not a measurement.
{"material": "amorphous SiO₂/largely crystalline HfO₂ with an oxide layer of 75% V and 25% Ta", "family": "dipole layers between amorphous silica and largely crystalline hafnia", "design": {"dopant": "Ta", "codopant": "V", "share": 75}, "added_cations_1e14_per_cm2": {"Ta": 1.81, "V": 5.44}, "method": "Learned potentials made this structure. NEP89 quenched the two films, and PET-MAD relaxed them, and then, with every mass set to 25 u, melted the middle of the stack at 5000 K, held it at 3200 K for 4.5 ps, cooled it to 1400 K in 9 ps and then to 100 K, and relaxed it. r²SCAN at 500 eV (PAW, Γ point, dipole correction) then relaxed it for up to 12 steps, towards 0.12 eV/Å. Atoms tagged 0 stayed where the potentials put them, and those tagged 2 moved as one body. The undoped stacks' and crystalline oxides' values were calculated beforehand in the DFT code, with the same PAW files. A threshold shift is the vacuum step of a blank, which is the same stack with a layer of HfO₂, less this stack's.", "check_against_measurements": "This method missed its check: for six elements, differences between mean shifts were 0.32 V off, where 0.25 was allowed and predicting no change gives 0.44. That supports a large change's direction, and not its size. The other quantities are unchecked. No measured shift was compared for V.", "limits": "There is no silicon channel, gate metal or fixed charge, and the layer was put at the interface by hand. The potentials have no explicit long-range electrostatics. PET-MAD's energies favour large dipoles more than r²SCAN's do, so it probably exaggerates differences between layers. The slab's free faces can set its gap. The melt's height is fixed by an assumed volume for each oxide, which the added thickness mostly repeats.", "note": "This is one small glass. Its step scatters from glass to glass by 0.6 to 1.2 V, depending on the layer, so only the mean of many is a prediction. A state's shares are as the DFT code divides it among the atoms, and another division would give other shares.", "zero_of_the_shifts": "The blank only adds HfO₂ to HfO₂, which should shift nothing, yet its vacuum step lies 0.26 ± 0.05 V from that of the stack with no layer, for an unknown cause. So the zero of these shifts is unsure by about that much, and those from the blank were mostly more negative than the measured ones.", "threshold_shift_of_all_cells_V": {"mean": -0.383, "standard_error": 0.068, "cells": 124, "mean_from_the_stack_with_no_layer": -0.123}, "r2SCAN": {"vacuum_step_hafnia_less_silica_eV": -0.564, "slab_gap_eV": 2.322, "highest_filled_state_shares": {"Si": 0.0, "O": 0.96, "Hf": 0.03, "V": 0.0, "Ta": 0.0}, "lowest_empty_state_shares": {"Si": 0.01, "O": 0.25, "Hf": 0.0, "V": 0.73, "Ta": 0.01}, "threshold_shift_V": -0.976, "largest_force_left_eV_per_angstrom": 0.086, "dopants": {"Ta": {"effective_coordination_number": 5.31, "oxygen_bond_angstrom": 1.958, "share_of_its_oxygens_on_Si": 0.0, "share_of_its_oxygens_on_Hf": 0.64}, "V": {"effective_coordination_number": 3.8, "oxygen_bond_angstrom": 1.709, "share_of_its_oxygens_on_Si": 0.22, "share_of_its_oxygens_on_Hf": 0.48}}, "Si_O_Si_bridges": 44, "oxygens_on_one_Si": 7, "O_O_bonds": 0}, "structure_from_the_learned_potentials": {"cell_angstrom": [10.5, 10.5, 31.0], "elements": "Si O Si O O O O Si Si Si O Si Si O O O O O Si O O O Si Si O O Si O O Si Si O Si O O O O O Si O O Si O O O O O Si Si O O O O Si Si O O O O O O Si Si O O O O Si O Si O O O Hf Hf O Hf Hf O Hf Hf O O O O O O O O O Hf Hf Hf O O O O O O O Hf Hf Hf Hf O O O O Hf O O O Hf O O Hf O O O O O Hf O O O O O Hf O O O O Hf O Hf Hf Hf Hf O O O O O Hf O O V O O O V Ta V O O O V Ta V O O O O O O O V O O O O O", "tags": "1111100100001101100111010101011000010011100001010010110000011100101110112221112112112111112221111212111212121111121222121121221211121111121112211111111111111111111111111111", "positions_angstrom": [[6.352, 7.032, 9.992], [0.417, 9.678, 12.617], [2.06, 4.785, 11.968], [4.865, 2.373, 13.158], [7.27, 0.476, 10.261], [4.228, 0.771, 6.437], [3.615, 0.023, 8.791], [10.168, 6.083, 10.522], [8.544, 1.323, 6.552], [1.654, 8.799, 7.057], [7.317, 7.693, 6.534], [6.32, 3.353, 6.589], [8.726, 3.402, 11.22], [7.299, 3.085, 10.539], [10.498, 6.438, 8.978], [6.956, 6.598, 11.452], [9.151, 4.848, 10.653], [3.289, 8.769, 6.888], [4.272, 9.977, 7.406], [6.347, 8.646, 10.156], [9.877, 2.386, 10.644], [3.816, 4.186, 15.43], [1.027, 1.058, 6.268], [5.919, 2.926, 9.687], [3.034, 5.487, 8.454], [4.923, 1.927, 10.538], [7.544, 6.204, 7.176], [9.485, 7.244, 11.44], [8.376, 9.32, 8.417], [4.653, 1.276, 12.041], [8.699, 2.029, 13.914], [3.107, 3.1, 7.563], [0.102, 6.146, 7.398], [7.594, 2.522, 6.004], [7.888, 10.376, 6.137], [8.845, 0.786, 12.843], [9.104, 5.886, 6.869], [1.35, 9.315, 8.598], [0.981, 2.551, 10.555], [9.672, 10.272, 10.418], [1.044, 5.806, 11.264], [2.081, 4.222, 8.098], [1.308, 1.248, 7.874], [0.946, 4.78, 7.091], [2.177, 1.953, 5.49], [1.546, 3.24, 11.917], [8.712, 1.345, 8.197], [6.699, 9.795, 11.196], [7.343, 9.203, 7.137], [6.665, 4.953, 6.596], [7.263, 2.085, 14.578], [1.139, 9.95, 6.01], [5.636, 10.435, 12.168], [4.045, 5.404, 9.739], [8.544, 0.18, 9.321], [5.803, 9.532, 7.529], [6.145, 2.661, 8.067], [0.892, 7.412, 6.748], [7.179, 6.339, 8.755], [9.894, 1.773, 15.013], [1.346, 3.617, 9.399], [9.506, 10.106, 12.019], [2.012, 0.276, 8.985], [4.918, 3.121, 5.752], [3.42, 4.961, 11.147], [10.025, 1.533, 5.908], [1.649, 1.083, 10.342], [8.128, 7.308, 12.327], [5.254, 4.379, 9.561], [3.613, 2.255, 6.263], [4.769, 6.827, 9.832], [8.011, 9.071, 12.107], [2.092, 9.692, 23.661], [9.098, 8.021, 24.792], [0.359, 5.584, 23.183], [7.371, 6.467, 21.321], [9.102, 2.67, 22.556], [7.732, 4.026, 18.276], [9.108, 4.595, 23.689], [0.465, 5.522, 19.418], [5.723, 7.801, 21.034], [7.349, 6.776, 24.919], [4.006, 8.645, 17.957], [9.113, 1.647, 20.7], [5.597, 1.628, 24.366], [3.999, 0.688, 18.456], [7.355, 9.098, 21.212], [0.263, 1.273, 18.099], [9.158, 9.936, 19.294], [5.449, 1.569, 20.465], [3.84, 0.293, 24.198], [7.341, 0.292, 24.21], [5.596, 8.029, 24.785], [1.799, 7.289, 19.409], [3.894, 3.699, 22.001], [2.071, 1.789, 20.59], [0.336, 8.621, 17.339], [3.851, 9.215, 25.502], [1.955, 9.866, 19.881], [9.099, 1.625, 24.382], [0.357, 0.627, 20.253], [5.497, 2.993, 14.98], [3.62, 0.425, 20.442], [3.859, 5.587, 23.182], [3.978, 9.013, 21.17], [2.098, 1.629, 24.364], [4.446, 1.569, 16.188], [2.088, 7.122, 22.985], [3.991, 5.047, 19.637], [3.821, 1.16, 22.396], [9.239, 4.526, 19.433], [4.066, 6.318, 21.213], [2.081, 2.698, 22.514], [5.609, 4.601, 23.679], [9.377, 7.258, 19.198], [0.338, 0.291, 24.209], [5.59, 7.121, 22.979], [3.849, 6.774, 24.922], [6.347, 4.896, 14.586], [0.344, 9.211, 25.51], [3.214, 0.532, 12.376], [7.372, 0.619, 20.246], [7.338, 9.214, 25.51], [7.348, 3.644, 22.138], [2.108, 4.599, 23.68], [0.349, 6.77, 24.928], [7.241, 1.12, 22.347], [7.364, 5.585, 23.181], [0.325, 3.683, 22.139], [5.802, 4.122, 19.329], [7.961, 8.527, 17.201], [5.598, 9.694, 23.65], [5.275, 2.338, 18.276], [0.118, 9.141, 21.337], [2.26, 7.725, 17.475], [8.988, 7.887, 21.137], [5.614, 2.659, 22.55], [2.095, 8.024, 24.79], [2.688, 6.682, 15.742], [5.846, 7.089, 19.138], [0.415, 1.141, 22.38], [9.102, 7.118, 22.984], [9.092, 9.688, 23.664], [1.924, 8.184, 21.125], [3.549, 3.48, 18.133], [7.938, 5.501, 16.689], [9.359, 8.64, 18.137], [7.307, 2.004, 18.731], [1.352, 3.223, 16.468], [0.438, 7.201, 14.356], [10.46, 2.224, 16.706], [2.709, 4.586, 16.816], [2.218, 9.576, 12.299], [3.609, 6.002, 17.939], [6.313, 9.773, 18.984], [1.108, 5.745, 17.486], [3.993, 10.44, 16.764], [5.937, 8.405, 17.741], [7.144, 6.142, 15.344], [2.236, 5.312, 13.468], [8.804, 3.313, 12.842], [6.247, 3.355, 16.856], [5.456, 9.711, 16.26], [0.281, 6.458, 21.297], [2.594, 9.709, 16.221], [8.04, 6.971, 13.873], [1.982, 6.915, 14.183], [9.226, 3.222, 17.102], [5.988, 7.133, 16.098], [2.07, 4.58, 20.01], [2.476, 8.909, 10.9], [2.753, 8.334, 13.422]]}, "structure_after_r2SCAN": {"cell_angstrom": [10.5, 10.5, 31.0], "elements": "Si O Si O O O O Si Si Si O Si Si O O O O O Si O O O Si Si O O Si O O Si Si O Si O O O O O Si O O Si O O O O O Si Si O O O O Si Si O O O O O O Si Si O O O O Si O Si O O O Hf Hf O Hf Hf O Hf Hf O O O O O O O O O Hf Hf Hf O O O O O O O Hf Hf Hf Hf O O O O Hf O O O Hf O O Hf O O O O O Hf O O O O O Hf O O O O Hf O Hf Hf Hf Hf O O O O O Hf O O V O O O V Ta V O O O V Ta V O O O O O O O V O O O O O", "tags": "1111100100001101100111010101011000010011100001010010110000011100101110112221112112112111112221111212111212121111121222121121221211121111121112211111111111111111111111111111", "positions_angstrom": [[6.358, 7.055, 9.994], [0.436, 9.781, 12.599], [2.072, 4.8, 11.959], [4.988, 2.488, 13.087], [7.259, 0.507, 10.225], [4.228, 0.771, 6.437], [3.615, 0.023, 8.791], [10.186, 6.123, 10.519], [8.544, 1.323, 6.552], [1.654, 8.799, 7.057], [7.317, 7.693, 6.534], [6.32, 3.353, 6.589], [8.739, 3.459, 11.188], [7.308, 3.123, 10.528], [10.498, 6.438, 8.978], [7.002, 6.661, 11.448], [9.148, 4.912, 10.634], [3.289, 8.769, 6.888], [4.272, 9.977, 7.406], [6.333, 8.675, 10.149], [9.872, 2.432, 10.605], [3.984, 4.475, 15.316], [1.027, 1.058, 6.268], [5.933, 2.958, 9.676], [3.034, 5.487, 8.454], [4.927, 1.964, 10.498], [7.544, 6.204, 7.176], [9.523, 7.341, 11.366], [8.376, 9.32, 8.417], [4.69, 1.363, 12.025], [8.778, 2.148, 13.881], [3.107, 3.1, 7.563], [0.102, 6.146, 7.398], [7.594, 2.522, 6.004], [7.888, 10.376, 6.137], [8.839, 0.874, 12.826], [9.104, 5.886, 6.869], [1.35, 9.315, 8.598], [0.976, 2.579, 10.553], [9.684, 10.323, 10.406], [1.056, 5.838, 11.269], [2.081, 4.222, 8.098], [1.308, 1.248, 7.874], [0.946, 4.78, 7.091], [2.177, 1.953, 5.49], [1.521, 3.27, 11.921], [8.712, 1.345, 8.197], [6.686, 9.842, 11.173], [7.343, 9.203, 7.137], [6.665, 4.953, 6.596], [7.368, 2.241, 14.579], [1.139, 9.95, 6.01], [5.627, 10.486, 12.143], [4.058, 5.41, 9.726], [8.544, 0.18, 9.321], [5.803, 9.532, 7.529], [6.145, 2.661, 8.067], [0.892, 7.412, 6.748], [7.179, 6.339, 8.755], [10.039, 1.939, 14.899], [1.352, 3.633, 9.397], [9.519, 10.205, 12.013], [2.012, 0.276, 8.985], [4.918, 3.121, 5.752], [3.419, 4.919, 11.105], [10.025, 1.533, 5.908], [1.643, 1.114, 10.328], [8.183, 7.421, 12.264], [5.284, 4.414, 9.527], [3.613, 2.255, 6.263], [4.773, 6.837, 9.857], [8.025, 9.158, 12.058], [2.264, 10.09, 23.436], [9.27, 8.418, 24.566], [0.531, 5.982, 22.958], [7.544, 6.861, 21.096], [9.276, 3.063, 22.337], [7.888, 4.336, 18.132], [9.28, 4.992, 23.463], [0.614, 5.871, 19.224], [5.886, 8.184, 20.806], [7.521, 7.173, 24.694], [4.171, 8.963, 17.746], [9.277, 1.996, 20.486], [5.768, 2.026, 24.14], [4.159, 0.973, 18.268], [7.518, 9.482, 21.007], [0.432, 1.585, 17.916], [9.334, 10.252, 19.065], [5.618, 1.897, 20.244], [4.011, 0.691, 23.973], [7.512, 0.69, 23.985], [5.768, 8.427, 24.56], [1.915, 7.666, 19.182], [4.075, 4.11, 21.732], [2.229, 2.148, 20.385], [0.494, 8.931, 17.08], [4.023, 9.613, 25.276], [2.125, 10.229, 19.68], [9.271, 2.022, 24.156], [0.521, 0.974, 20.065], [5.641, 3.263, 14.861], [3.774, 0.789, 20.25], [4.031, 5.985, 22.956], [4.148, 9.391, 20.967], [2.27, 2.026, 24.138], [4.629, 1.857, 16.048], [2.259, 7.519, 22.759], [4.158, 5.34, 19.503], [3.995, 1.58, 22.182], [9.397, 4.861, 19.265], [4.223, 6.715, 20.989], [2.248, 3.09, 22.288], [5.781, 4.999, 23.453], [9.545, 7.611, 18.966], [0.51, 0.688, 23.983], [5.761, 7.518, 22.754], [4.02, 7.171, 24.697], [6.51, 5.134, 14.414], [0.516, 9.608, 25.285], [3.228, 0.682, 12.363], [7.542, 0.971, 20.046], [7.51, 9.611, 25.285], [7.52, 4.04, 21.921], [2.28, 4.996, 23.455], [0.521, 7.167, 24.703], [7.403, 1.519, 22.127], [7.536, 5.983, 22.956], [0.495, 4.08, 21.926], [5.978, 4.432, 19.173], [8.12, 8.835, 16.945], [5.77, 10.091, 23.424], [5.434, 2.641, 18.086], [0.283, 9.527, 21.141], [2.42, 8.045, 17.278], [9.156, 8.266, 20.906], [5.789, 3.054, 22.329], [2.267, 8.422, 24.565], [2.856, 6.95, 15.573], [6.016, 7.439, 18.926], [0.577, 1.548, 22.166], [9.274, 7.515, 22.758], [9.264, 10.086, 23.439], [2.086, 8.552, 20.898], [3.706, 3.772, 18.02], [8.092, 5.801, 16.568], [9.523, 8.974, 17.888], [7.477, 2.321, 18.519], [1.514, 3.522, 16.283], [0.552, 7.327, 14.236], [10.623, 2.528, 16.535], [2.873, 4.88, 16.699], [2.233, 9.728, 12.247], [3.76, 6.308, 17.808], [6.508, 10.104, 18.743], [1.274, 6.054, 17.292], [4.147, 10.716, 16.585], [6.123, 8.727, 17.524], [7.258, 6.382, 15.23], [2.309, 5.379, 13.427], [8.866, 3.41, 12.799], [6.385, 3.706, 16.703], [5.585, 9.976, 16.019], [0.438, 6.85, 21.076], [2.753, 10.013, 16.004], [8.187, 7.178, 13.822], [2.089, 7.03, 14.047], [9.39, 3.53, 16.916], [6.09, 7.383, 15.933], [2.209, 4.947, 19.826], [2.473, 9.099, 10.822], [2.835, 8.453, 13.262]]}, "run_times": ["melt and quench of 2 cells with the learned potential PET-MAD, 64 runs (172 atoms): 4,335 to 5,712 s each on 4 vCPUs (AMD EPYC).", "r²SCAN relaxation, 128 runs (172 atoms): 114 to 1,247 s each on 16 vCPUs (AMD EPYC, Intel Xeon).", "HSE06 single point, 4 runs (172 atoms): 740 to 2,369 s each on 16 vCPUs (AMD EPYC, Intel Xeon)."]}